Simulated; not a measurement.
{"material": "ZnO, as a (0001) film at -1% biaxial strain", "wanted": "its permittivity, stiffness and piezoelectric constants", "series": ["Wurtzites, in a cell of 48 formula units, as a film at -1% strain: the host changes", "ZnO, in a cell of 48 formula units, as a film: the strain changes"], "method": "Plane-wave PAW DFT in our DFT code, at 0 K, in a neutral periodic cell of 48 formula units, Zn48O48, with a smooth cutoff centred at 570 eV (510 in HSE06). Structures were searched with the learned potential PET-MAD, and relaxed on the forces of r²SCAN+rVV10. The film is a bulk cell with no surfaces, whose plane is held at this strain from the same composition's stress-free wurtzite phase (positive is tensile). Its height is free. Values in r²SCAN, PBEsol and LDA are each relaxed again in that functional, on its own lattice. Gaps are between the last filled and the first empty level on four k-points that include Γ, after a search for lower electronic states, and HSE06's are on the r²SCAN+rVV10 structures. Optical permittivities and Born charges are by perturbation theory, on k-points that our DFT code refines. The ions' harmonic response, the stiffness and the Berry phases are by finite differences on a shifted 2×2×2 k-mesh.", "definitions": "Permittivities are relative and at fixed strain, stiffnesses are at fixed field, and piezoelectric constants are the proper ones. All are those of one domain, with no part from moving walls, hopping defects or a change of phase. Axis 3 is c, from a cation to the anion that it bonds along c, and the tensors are averaged about it. d33f = e33/C33 and e31f = e31 − e33·C13/C33 are a clamped film's, kt² = e33²/(e33² + ε₀·ε33·C33), and the sound speed is the longitudinal one at open circuit. Stiffnesses are the slopes of the stress in the strained state, and C13 is that of σ3. The effective polar frequency is that at which one vibration with all the Born charges' strength would give the ions' part of the permittivity. The shifts are means along axis 3, for a field or a strain along it, and linearity is tested only there. Coordinations are Hoppe's effective ones.", "known_errors": ["Mean errors of r²SCAN+rVV10 against measurements at room temperature, with marks that were set beforehand: undoped wurtzites' stiffness, 5% on 15 values (mark 10%); undoped wurtzites' piezoelectric constants, 17% on 6 values (mark 20%); undoped wurtzites' static permittivity, 8% on 5 values (mark 15%); d33 in wurtzite alloys other than AlScN, 57% on 4 values (mark 30%), which misses; their gain in d33, 37% on 6 changes with doping (mark 50%); wurtzites' optical permittivity, 12% on 11 values (mark 10%) and 37% on 5 changes with doping (mark 50%), which misses.", "For ZnO and its alloys alone, the sizes were off by these amounts: static permittivity +12 to +18% (2 values); constants e +9 to +43% (3 values); constants d +71 to +122% (2 values); stiffness −19 to +14% (5 values); optical permittivity +13 to +20% (7 values).", "Most alloys' measured values are films' or resonators', and laboratories differ by up to about half, so that error may not all be the method's. Strained films, GaN's piezoelectric constants and hosts other than AlN, GaN and ZnO weren't checked against measurements.", "Against denser k-meshes, in three alloys, the semilocal permittivities, stiffnesses and e33 moved by 0.2% at most, and the shears' e by under 2%.", "In 8 polar cells VASP, along our DFT code's patterns of shifts, differed on average by 12.6% in the ions' part of ε33, 1.2% in e33 and 0.3% in C33.", "In 12 nitride alloys, the standard deviation between two or three quasi-random arrangements was 0 to 8% in e33, 1 to 12% in d33f and 0 to 5% in ε33."], "phases": {"wurtzite": {"static_permittivity_33": {"r²SCAN+rVV10": 9.3, "r²SCAN": 9.43, "PBEsol": 10.65, "LDA": 9.91}, "static_permittivity_11": {"r²SCAN+rVV10": 8.58, "r²SCAN": 8.64, "PBEsol": 9.86, "LDA": 9.23}, "optical_permittivity_33": {"r²SCAN+rVV10": 4.49, "r²SCAN": 4.44, "PBEsol": 5.37, "LDA": 5.16}, "optical_permittivity_11": {"r²SCAN+rVV10": 4.37, "r²SCAN": 4.32, "PBEsol": 5.26, "LDA": 5.04}, "e33_C_per_m2": {"r²SCAN+rVV10": 1.21, "r²SCAN": 1.15, "PBEsol": 1.13, "LDA": 1.21}, "e31_C_per_m2": {"r²SCAN+rVV10": -0.75, "r²SCAN": -0.72, "PBEsol": -0.73, "LDA": -0.77}, "e15_C_per_m2": {"r²SCAN+rVV10": -0.57, "r²SCAN": -0.54, "PBEsol": -0.54, "LDA": -0.57}, "d33f_pm_per_V": {"r²SCAN+rVV10": 4.93, "r²SCAN": 4.74, "PBEsol": 4.79, "LDA": 4.63}, "e31f_C_per_m2": {"r²SCAN+rVV10": -1.36, "r²SCAN": -1.28, "PBEsol": -1.28, "LDA": -1.37}, "thickness_coupling_kt2_percent": {"r²SCAN+rVV10": 6.7, "r²SCAN": 6.1, "PBEsol": 5.4, "LDA": 6.0}, "C33_GPa": {"r²SCAN+rVV10": 244, "r²SCAN": 242, "PBEsol": 236, "LDA": 261}, "C11_GPa": {"r²SCAN+rVV10": 213, "r²SCAN": 212, "PBEsol": 204, "LDA": 222}, "C12_GPa": {"r²SCAN+rVV10": 138, "r²SCAN": 133, "PBEsol": 128, "LDA": 143}, "C13_GPa": {"r²SCAN+rVV10": 123, "r²SCAN": 118, "PBEsol": 115, "LDA": 130}, "C44_GPa": {"r²SCAN+rVV10": 34, "r²SCAN": 36, "PBEsol": 34, "LDA": 36}, "sound_speed_along_c_km_per_s": {"r²SCAN+rVV10": 6.7, "r²SCAN": 6.68, "PBEsol": 6.57, "LDA": 6.78}, "gap_eV": {"r²SCAN+rVV10": 1.2, "r²SCAN": 1.25, "PBEsol": 0.71, "LDA": 0.8, "HSE06": 2.56}, "lattice_constants_A": {"r²SCAN+rVV10": [3.193, 5.251], "r²SCAN": [3.203, 5.264], "PBEsol": [3.197, 5.266], "LDA": [3.156, 5.206]}, "what_explains_them_in_r²SCAN+rVV10": {"c_over_a": 1.645, "mean_u": 0.3741, "least_and_most_buckling_of_a_column_A": [0.66, 0.66], "volume_per_cation_site_A3": 23.19, "density_g_per_cm3": 5.828, "by_element": {"Zn": {"coordination": 4.0, "bond_A": 1.96, "bader_charge_e": 1.29, "born_charge_11_33_e": [2.07, 2.15], "shift_against_O_pm_per_MV_per_cm": 0.29, "shift_against_O_pm_per_percent_of_strain": 1.29}, "O": {"coordination": 4.0, "bond_A": 1.96, "bader_charge_e": -1.29, "born_charge_11_33_e": [-2.07, -2.15]}}, "mean_stress_in_the_plane_GPa": -2.2, "effective_polar_frequency_11_33_per_cm": [410, 398], "ions'_part_of_the_permittivity_33": {"linear": 4.81, "between fields of ±1 MV/cm": 4.83}, "with_the_ions_clamped": {"e33_C_per_m2": -0.71, "C33_GPa": 331}, "ions'_part_of_e33_C_per_m2": {"linear": 1.92, "between strains of ±0.5%": 1.92}}}}, "changes": {"from": "ZnO, as a (0001) film at 0% biaxial strain", "the wurtzite phase's static permittivity along c": {"r²SCAN+rVV10": -0.22, "r²SCAN": -0.22, "PBEsol": -0.22, "LDA": -0.2, "methods_agree_on_the_sign": "yes"}, "the wurtzite phase's e33, in C/m²": {"r²SCAN+rVV10": -0.12, "r²SCAN": -0.11, "PBEsol": -0.11, "LDA": -0.11, "methods_agree_on_the_sign": "yes"}, "the wurtzite phase's d33 with its plane clamped, in pm/V": {"r²SCAN+rVV10": -1.02, "r²SCAN": -0.96, "PBEsol": -0.95, "LDA": -0.89, "methods_agree_on_the_sign": "yes"}, "the wurtzite phase's thickness coupling kt², in %": {"r²SCAN+rVV10": -1.9, "r²SCAN": -1.7, "PBEsol": -1.5, "LDA": -1.5, "methods_agree_on_the_sign": "yes"}, "the wurtzite phase's C33, in GPa": {"r²SCAN+rVV10": 21, "r²SCAN": 21, "PBEsol": 19, "LDA": 22, "methods_agree_on_the_sign": "yes"}}, "r²SCAN+rVV10_structure_of_the_wurtzite_phase": {"cell_A": [[9.58, 0.0, 0.0], [0.0, 11.062, 0.0], [0.0, 0.0, 10.503]], "fractional_positions": {"Zn": "0.0000 0.0000 0.0000; 0.1667 0.2500 0.0000; 0.0000 0.1667 0.2500; 0.1667 0.4167 0.2500; 0.0000 0.0000 0.5000; 0.1667 0.2500 0.5000; 0.0000 0.1667 0.7500; 0.1667 0.4167 0.7500; 0.0000 0.5000 0.0000; 0.1667 0.7500 0.0000; 0.0000 0.6667 0.2500; 0.1667 0.9167 0.2500; 0.0000 0.5000 0.5000; 0.1667 0.7500 0.5000; 0.0000 0.6667 0.7500; 0.1667 0.9167 0.7500; 0.3333 0.0000 0.0000; 0.5000 0.2500 0.0000; 0.3333 0.1667 0.2500; 0.5000 0.4167 0.2500; 0.3333 0.0000 0.5000; 0.5000 0.2500 0.5000; 0.3333 0.1667 0.7500; 0.5000 0.4167 0.7500; 0.3333 0.5000 0.0000; 0.5000 0.7500 0.0000; 0.3333 0.6667 0.2500; 0.5000 0.9167 0.2500; 0.3333 0.5000 0.5000; 0.5000 0.7500 0.5000; 0.3333 0.6667 0.7500; 0.5000 0.9167 0.7500; 0.6667 0.0000 0.0000; 0.8333 0.2500 0.0000; 0.6667 0.1667 0.2500; 0.8333 0.4167 0.2500; 0.6667 0.0000 0.5000; 0.8333 0.2500 0.5000; 0.6667 0.1667 0.7500; 0.8333 0.4167 0.7500; 0.6667 0.5000 0.0000; 0.8333 0.7500 0.0000; 0.6667 0.6667 0.2500; 0.8333 0.9167 0.2500; 0.6667 0.5000 0.5000; 0.8333 0.7500 0.5000; 0.6667 0.6667 0.7500; 0.8333 0.9167 0.7500", "O": "0.0000 0.0000 0.1871; 0.1667 0.2500 0.1871; 0.0000 0.1667 0.4371; 0.1667 0.4167 0.4371; 0.0000 0.0000 0.6871; 0.1667 0.2500 0.6871; 0.0000 0.1667 0.9371; 0.1667 0.4167 0.9371; 0.0000 0.5000 0.1871; 0.1667 0.7500 0.1871; 0.0000 0.6667 0.4371; 0.1667 0.9167 0.4371; 0.0000 0.5000 0.6871; 0.1667 0.7500 0.6871; 0.0000 0.6667 0.9371; 0.1667 0.9167 0.9371; 0.3333 0.0000 0.1871; 0.5000 0.2500 0.1871; 0.3333 0.1667 0.4371; 0.5000 0.4167 0.4371; 0.3333 0.0000 0.6871; 0.5000 0.2500 0.6871; 0.3333 0.1667 0.9371; 0.5000 0.4167 0.9371; 0.3333 0.5000 0.1871; 0.5000 0.7500 0.1871; 0.3333 0.6667 0.4371; 0.5000 0.9167 0.4371; 0.3333 0.5000 0.6871; 0.5000 0.7500 0.6871; 0.3333 0.6667 0.9371; 0.5000 0.9167 0.9371; 0.6667 0.0000 0.1871; 0.8333 0.2500 0.1871; 0.6667 0.1667 0.4371; 0.8333 0.4167 0.4371; 0.6667 0.0000 0.6871; 0.8333 0.2500 0.6871; 0.6667 0.1667 0.9371; 0.8333 0.4167 0.9371; 0.6667 0.5000 0.1871; 0.8333 0.7500 0.1871; 0.6667 0.6667 0.4371; 0.8333 0.9167 0.4371; 0.6667 0.5000 0.6871; 0.8333 0.7500 0.6871; 0.6667 0.6667 0.9371; 0.8333 0.9167 0.9371"}}, "run_times": ["one phase's search with PET-MAD, and its r²SCAN+rVV10 relaxations in our DFT code (96 atoms): 60 s on 4 vCPUs (AMD EPYC).", "one phase's r²SCAN+rVV10 relaxations in our DFT code as a clamped film, with starts and steps from PET-MAD (96 atoms): 54 s on 4 vCPUs (AMD EPYC).", "r²SCAN+rVV10 relaxations and responses to fields and strains, for 1 phase, in our DFT code (96 atoms): 90 s on one H200.", "the phases relaxed again in r²SCAN, in our DFT code, with steps from PET-MAD (96 atoms): 86 s on 4 vCPUs (AMD EPYC).", "r²SCAN relaxations and responses to fields and strains, for 1 phase, in our DFT code (96 atoms): 74 s on one H200.", "the phases relaxed again in PBEsol, in our DFT code, with steps from PET-MAD (96 atoms): 59 s on 4 vCPUs (AMD EPYC).", "PBEsol relaxations and responses to fields and strains, for 1 phase, in our DFT code (96 atoms): 58 s on one H200.", "the phases relaxed again in LDA, in our DFT code, with steps from PET-MAD (96 atoms): 69 s on 4 vCPUs (AMD EPYC).", "LDA relaxations and responses to fields and strains, for 1 phase, in our DFT code (96 atoms): 50 s on one H200.", "HSE06 single points in our DFT code, with a search for lower electronic states (96 atoms): 12 s on one H200."]}